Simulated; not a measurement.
{"formula": "VF5", "space_group": "P2_1", "property": "refractive index and optical absorption", "method": {"name": "r²SCAN+rVV10 by independent particles, moved to HSE06's gap, without excitons, local fields, phonons or spin–orbit coupling", "program": "dft", "known_error": "In our tests on 54 crystals with direct gaps over 1.2 eV, it missed the refractive index measured below the gap by 3% on average, while Abbe numbers were about a quarter too high, and absorption near the edge was often only half the measured."}, "notes": ["Local fields would lower the index and the absorption most for light polarised perpendicular to its chains.", "The onsets share the error of HSE06's gap. We have no test on such crystals, and in our tests on other compounds of early transition metals HSE06 was usually wider than the measured gap, mostly an edge of absorption, by 0.4 to 1.0 eV.", "Coordinates of k are in the reciprocal axes of the conventional cell.", "The remaining notes are on the crystal's structure and ground state.", "The gap of a halide in r²SCAN+rVV10 is typically 25 to 35% too narrow, by our tests."], "caution": "The crystal's structure or ground state is in some doubt; see the notes after the results.", "values": {"refractive_index_at_long_wavelengths": 1.75, "electronic_permittivity": 3.06, "refractive_index_at_589_nm": 1.79, "refractive_index_at_589_nm_by_polarisation": {"nearly perpendicular to the ab plane": 1.75, "at 3° from a": 1.78, "along b": 1.84}, "birefringence_at_long_wavelengths": 0.09, "birefringence_at_589_nm": 0.1, "abbe_number": 25, "onset_of_direct_absorption_at_1_per_μm_eV": 4.98, "onset_above_band_gap_eV": 0.06, "onset_of_direct_absorption_at_10_per_μm_eV": 5.17, "direct_absorption_at_589_nm_per_μm": 0, "efficiency_of_an_ideal_solar_cell_0.5_μm_thick_by_direct_absorption_percent": 0.0}, "structure": {"cell": {"a": 5.126, "b": 8.745, "c": 6.893, "beta": 94.69}, "sites": [["V", "2a", 0.1783, 0, 0.0444], ["V", "2a", 0.2779, 0.401, 0.5764], ["F", "2a", 0.2097, 0.8274, 0.9277], ["F", "2a", 0.1643, 0.1348, 0.2272], ["F", "2a", 0.0374, 0.5808, 0.1247], ["F", "2a", 0.0988, 0.4017, 0.8319], ["F", "2a", 0.4579, 0.0754, 0.9663], ["F", "2a", 0.4391, 0.3999, 0.3716], ["F", "2a", 0.4095, 0.8894, 0.2536], ["F", "2a", 0.032, 0.9095, 0.5339], ["F", "2a", 0.3021, 0.5955, 0.6208], ["F", "2a", 0.2727, 0.2057, 0.6143]], "relaxed_in": "r²SCAN+rVV10", "starting_structure": "a calculated one from the Materials Project"}, "ground_state": {"method": "r²SCAN+rVV10", "program": "dft", "energy_above_hull_meV_per_atom": 0, "magnetic_order": "none"}, "notes_on_the_results": {"notes": ["Every transition is moved up by 1.52 eV, which makes the least direct gap 4.93 eV, as in HSE06. That is also its band gap, to within 0.02 eV.", "The transition across r²SCAN+rVV10's least direct gap, at the zone-boundary point k = (0, 0, 0.5), is weak: its Kane energy 2|p|²/m is 0.01 eV, as a mean over polarisations. That is summed over the 2 transitions within about 0.03 eV of the lowest. The first transition at that point whose mean Kane energy is 1 eV or more lies 1.05 eV higher.", "Some polarisation reaches 1 per μm at 4.95 eV, and at 5.13 eV all of them do, a spread of 0.19 eV. The first polarisation lies perpendicular to the bc plane and the last along b, 90° apart.", "Up to 12 eV, the mean ε₂, smoothed by 0.1 eV, has peaks of 7.4 at 6.0 eV, 5.1 at 9.6 eV and 2.8 at 10.3 eV.", "The remaining notes are on the crystal's structure and ground state.", "The crystal's relaxation moved far from the starting structure."]}, "run_times": {"this_property": ["HSE06 single point with band energies (24 atoms, 24 k-points, bands at 6 k-points): 27 s on 16 vCPUs (AMD EPYC).", "r²SCAN+rVV10 single point with independent-particle optics (24 atoms, 60 k-points, 30-point k-mesh for the optics, 185 bands, k·p interpolation between the k-points): 34 s on 16 vCPUs (AMD EPYC).", "r²SCAN+rVV10 single point with independent-particle optics (24 atoms, 60 k-points, 1 k-point for the optics, 57 empty bands): 28 s on 16 vCPUs (AMD EPYC).", "Together these used 24 vCPU-minutes."]}}